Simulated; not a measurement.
{"formula": "CuAlTe2", "space_group": "I-42d", "property": "point defect", "of": {"defect": "Mg on Al's site"}, "method": {"name": "HSE06 supercell at one k-point, with the atoms held where r²SCAN+rVV10 left them after a search in PBEsol, and corrected for its size", "program": "VASP 6.6.1, with our DFT code for the band gap and the permittivities, and pydefect 0.10.1 for the correction", "known_error": "Only two deep acceptors' levels were checked, which were 0.06 and 0.13 eV deeper than measured."}, "notes": ["Charges from +1 to −1 were calculated, in a supercell of 48 atoms whose images lie 11.2 Å apart. There, at one mean-value k-point, away from Γ, VASP relaxed six defect structures with PBEsol, and then, with r²SCAN+rVV10, the best at each charge that the defect held. A relaxation stops, often at its first step in the second functional, once it is predicted to gain under 4 meV more in the first or 8 meV in the second, and that gain is counted. One that runs out of steps may have up to 50 meV left. The size correction (after Kumagai and Oba) uses a static permittivity of 9.9 to 10.3 by axis.", "Only the nearest neighbours are listed, so longer bonds may be left out.", "A shallow level's depth isn't the hybrid's own, since the model takes its mass and permittivity from the study in r²SCAN.", "The remaining notes are on the crystal's structure and ground state.", "r²SCAN+rVV10 puts Cu's and Ag's filled d levels too high, so such a compound's gap is typically 0.6 to 1.1 eV too narrow, and can close.", "With spin–orbit coupling a gap in r²SCAN+rVV10 is usually too narrow, so it needn't be nearer the real one than the gap without."], "caution": "Some of these results are doubtful; see the notes after them.", "values": {"host_band_gap_eV": 2.26, "stable_charges": [0, -1], "transition_levels": [{"charges": "0/-1", "above_valence_band_eV": 0.06, "below_conduction_band_eV": 2.21, "kind": "shallow acceptor"}]}, "structure": {"cell": {"a": 6.014, "c": 11.955}, "sites": [["Cu", "4a", 0, 0, 0], ["Al", "4b", 0, 0, 0.5], ["Te", "8d", 0.2408, 0.25, 0.125]], "relaxed_in": "r²SCAN+rVV10", "starting_structure": "a calculated one from the Materials Project"}, "ground_state": {"method": "r²SCAN+rVV10", "program": "our DFT code", "energy_above_hull_meV_per_atom": 0, "magnetic_order": "none"}, "notes_on_the_results": {"notes": ["VASP then ran HSE06 on two of the defect's structures and on the perfect cell, with the atoms held. Those are the states that were stable in r²SCAN or might become so, and the hybrid hasn't tested any other charge. The valence-band top is the perfect cell's highest level, moved by r²SCAN's step from its k-point to the true top, and the gap of 2.3 eV is HSE06's by our DFT code. These values leave out spin–orbit coupling, which narrows the ground state's gap by 0.16 eV.", "As the Fermi level rises through the gap, the defect's charge goes from 0 to −1. (0/−1) is shallow: no deeper state of its hole was found, and a hydrogen-like model with a calculated band mass of 0.41 free-electron masses binds it by roughly 0.056 eV. No positive state was found to be stable in the gap.", "Counting from the valence-band top, the study from r²SCAN+rVV10's energies, in the same gap, has (0/−1) shallow, about 0.056 eV from the valence-band top by a hydrogen-like model.", "At a charge of −1, it has 4 Te at 2.72 Å, where Al had 4 Te at 2.63 Å.", "In HSE06 some of the charge is in a band at a charge of 0, so that state is left out.", "These further numbers aren't settled. A state at a charge of 0 isn't counted, since some of the charge is in a band. If it is counted, then by HSE06's own states, at 0 and −1, (0/−1) lies 0.15 eV above the valence-band top. The energy of so spread a hole depends on the cell. At its one k-point, the perfect crystal's highest filled level lies 0.18 eV below the valence-band top, and the hole gains up to 0.10 eV by exchange with itself."]}, "run_times": {"this_property": ["Our DFT code, r²SCAN single point, 2 runs (8 atoms): 8 s (75 k-points) and 12 s (200 k-points) on 4 vCPUs (AMD EPYC).", "Our DFT code, r²SCAN single point with band energies, 3 runs (8 atoms): from 6 s (5×5×5 k-mesh, bands at 4 k-points) to 10 s (75 k-points, bands at 49 k-points) on 4 vCPUs (AMD EPYC), summing to 23 s.", "Our DFT code, HSE06 single point with band energies (8 atoms, 75 k-points, bands at 4 k-points): 73 s on 16 vCPUs (AMD EPYC).", "Our DFT code, r²SCAN DFPT Γ-point phonons, permittivity and Born charges with their ground state (8 atoms, 75 k-points, 7×7×7 k-mesh for the density and further k-points of its own for the field's response): 46 s on 16 vCPUs (AMD EPYC).", "pydefect, finite-size charge corrections, 6 runs: 2 to 3 s each on 4 vCPUs, summing to 16 s.", "Its runs, timed or not, include those on the perfect crystal, and the semilocal search for the defect's structures."]}}